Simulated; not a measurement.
{"formula": "Cu8AgAl4", "space_group": "Pmm2", "property": "relaxed structure and formation energy", "method": {"name": "r²SCAN", "program": "dft", "known_error": "On alloys and other crystals with few anions or none in our tests, it missed measured formation enthalpies by 0.05 eV per atom and volumes by 1.5% on average. Its competing phases and elements may have used any of our builds. Put on one zero, their energies agreed within 0.13 meV per atom in nine of ten, but about one magnetic run in fifty ended in another state."}, "notes": ["A learned potential took the relaxation's first steps, and DFT finished it. No distortion of lower symmetry was looked for, except any that an order of spins or orbitals brings, so the crystal may be unstable against one.", "The hull is built from a list of measured and predicted phases of these elements, in the same method. Most of those were relaxed by a learned potential and then loosely by DFT, which in a few left the potential's cell as it was.", "In our tests the cohesive energies of 22 transition metals missed by 0.4 eV per atom on average, and a compound carries its elements' errors in proportion.", "The states at the Fermi level are averaged over about 0.1 eV.", "A label such as Cu1 counts that element's sites, in the structure's order.", "The formation energy is relative to fcc Cu, fcc Ag and fcc Al.", "Our list of phases has no other structure of this formula, so none was compared."], "structure": {"cell": {"a": 2.779, "b": 4.092, "c": 15.149}, "sites": [["Cu", "1a", 0, 0, 0], ["Cu", "1a", 0, 0, 0.2814], ["Cu", "1b", 0, 0.5, 0.098], ["Cu", "1b", 0, 0.5, 0.6778], ["Cu", "1c", 0.5, 0, 0.4206], ["Cu", "1c", 0.5, 0, 0.6902], ["Cu", "1d", 0.5, 0.5, 0.243], ["Cu", "1d", 0.5, 0.5, 0.5329], ["Ag", "1a", 0, 0, 0.8342], ["Al", "1a", 0, 0, 0.5585], ["Al", "1b", 0, 0.5, 0.3877], ["Al", "1c", 0.5, 0, 0.1402], ["Al", "1d", 0.5, 0.5, 0.9474]], "relaxed_in": "r²SCAN", "before_relaxation": {"source": "a calculated one from the Alexandria database", "space_group": "Pmm2", "cell": {"a": 2.812, "b": 4.131, "c": 15.236}, "sites": [["Cu", "1a", 0, 0, 0], ["Cu", "1a", 0, 0, 0.281], ["Cu", "1b", 0, 0.5, 0.0967], ["Cu", "1b", 0, 0.5, 0.68], ["Cu", "1c", 0.5, 0, 0.4205], ["Cu", "1c", 0.5, 0, 0.6894], ["Cu", "1d", 0.5, 0.5, 0.2416], ["Cu", "1d", 0.5, 0.5, 0.5322], ["Ag", "1a", 0, 0, 0.8338], ["Al", "1a", 0, 0, 0.5579], ["Al", "1b", 0, 0.5, 0.3868], ["Al", "1c", 0.5, 0, 0.1393], ["Al", "1d", 0.5, 0.5, 0.9443]]}}, "values": {"formation_energy_eV_per_atom": -0.111, "energy_above_hull_meV_per_atom": 104, "cohesive_energy_eV_per_atom": 3.83, "band_gap_eV": 0.0, "states_at_fermi_level_per_eV_per_atom": 0.24, "unenhanced_sommerfeld_coefficient_mJ_per_K2_per_mol_of_atoms": 0.56, "density_g_per_cm3": 6.98, "volume_Å3_per_atom": 13.25, "magnetic_order": "none", "dimensions_of_bonding": 3, "is_polar": true, "nearest_neighbours_Å": {"Cu–Al": 2.43, "Cu–Cu": 2.48, "Cu–Ag": 2.51}, "neighbours": {"Cu1": "1 Ag at 2.51 Å, 4 Cu (2 at 2.53 and 2 at 2.78 Å) and 6 Al (2 at 2.54 and 4 at 2.60 Å)", "Cu2 and Cu7": "8 Cu at 2.52 to 2.78 Å and 4 Al at 2.55 to 2.60 Å [anticuboctahedron]", "Cu3": "6 Cu (2 at 2.53, 2 at 2.60 and 2 at 2.78 Å) and 6 Al (4 at 2.55 and 2 at 2.67 Å) [anticuboctahedron]", "Cu4": "8 Cu (4 at 2.48, 2 at 2.60 and 2 at 2.78 Å), 2 Al at 2.73 Å and 2 Ag at 3.13 Å", "Cu5 and Cu8": "6 Al at 2.50 to 2.60 Å and 6 Cu at 2.52 to 2.78 Å", "Cu6": "2 Al at 2.43 Å, 6 Cu (4 at 2.48 and 2 at 2.78 Å) and 2 Ag at 2.59 Å", "Ag": "5 Cu (1 at 2.51, 2 at 2.59 and 2 at 3.13 Å), 2 Ag at 2.78 Å and 4 Al at 3.01 Å", "Al1 and Al3": "10 Cu at 2.43 to 2.73 Å and 2 Al at 2.78 Å [anticuboctahedron]", "Al2": "10 Cu (4 at 2.52 and 6 at 2.60 Å) and 2 Al at 2.78 Å [anticuboctahedron]", "Al4": "6 Cu (4 at 2.60 and 2 at 2.67 Å), 2 Al at 2.78 Å and 4 Ag at 3.01 Å"}, "lowest_mixture_of_other_formulas": [{"formula": "Cu9Al4", "space_group": "P-43m", "share_of_atoms": 0.85, "formation_energy_eV_per_atom": -0.23, "structure_is_from": "the Materials Project"}, {"formula": "Ag4Al", "space_group": "P2_13", "share_of_atoms": 0.096, "formation_energy_eV_per_atom": -0.062, "structure_is_by_analogy": true}, {"formula": "CuAl", "space_group": "C2/m", "share_of_atoms": 0.054, "formation_energy_eV_per_atom": -0.238, "structure_is_from": "the Materials Project"}], "energy_above_that_mixture_meV_per_atom": 104}, "notes_on_the_results": {"notes": ["No lower state came from starting with parallel spins."]}, "run_times": {"relaxation_and_ground_state": ["The learned potential PET-MAD, first guess at the structure, which DFT may not use (13 atoms): 7 s on 4 vCPUs (AMD EPYC).", "r²SCAN single point, 4 runs (13 atoms): from 25 s (196 k-points, light settings) to 52 s (196 k-points, spin-polarised, light settings) on 4 vCPUs (Intel Xeon), summing to 2.5 min.", "r²SCAN single point (13 atoms, 540 k-points): 21 s on 16 vCPUs (Intel Xeon).", "r²SCAN relaxation, 2 runs (13 atoms): 16 s (220 k-points, 6 steps) and 42 s (540 k-points, 5 steps) on 16 vCPUs (Intel Xeon).", "r²SCAN single point with band energies (13 atoms, 252 k-points, bands at 254 k-points): 33 s on 16 vCPUs (Intel Xeon).", "Together these used 40 vCPU-minutes."]}}